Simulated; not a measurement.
{"formula": "Sc12In3Ga", "space_group": "P4/mmm", "property": "orbital make-up of the electronic states", "method": {"name": "r²SCAN, with Löwdin's projections of the states", "program": "our DFT code", "known_error": "In our tests on 61 crystals, our DFT code and VASP agreed within 0.05 eV on a centre and 1 point on a share nine times in ten, but another choice of orbitals often changes a share by 10 to 60% of itself, and typically moves a centre by 0.1 eV, or by 0.3 for an early metal's d and 0.7 for a metal's p."}, "notes": ["Our DFT code projects the states on free atoms' orbitals, made orthogonal by Löwdin's method, and our own script averages over energy, so counts and shares are approximate.", "A shell's centre is the mean energy of the middle 80% of its filled states, over all its element's atoms, and its marks are the means around their 10% and 90% points. Its count includes its share of the bonds, so a formally empty shell has one too.", "Energies are from the Fermi level, and states are counted down to −17 eV. A shell may have gaps between its marks, so its centre is a mean and needn't be a level. Weight in a distant band can pull a mark far out, and the centre too.", "Densities of states are of both spins, and are converged to about 5%, except beside narrow peaks and in dips. Those at the Fermi level are averaged over about 0.1 eV, so beside a steep edge they take in its tail.", "The rest of the states lies in shells that aren't named, such as most elements' outer s, or in no orbital, as between the atoms. Most metals' empty p shells aren't projected on, so their neighbours' counts and shares take in part of that weight.", "The d shell of Sc is wide enough to take in part of the neighbours' states, so its weight in the filled states and at the Fermi level can be too high.", "These states are calculated without spin–orbit coupling, which would split In 5p.", "The remaining notes are on the crystal's structure and ground state.", "r²SCAN can give a metal moments that are too large, or that the real one lacks, and can choose the wrong order."], "values": {"filled_shells": {"Sc 3d": {"electrons_per_atom": 1.8, "centre_eV": -1.07, "lower_mark_eV": -3.2, "upper_mark_eV": -0.2}, "In 5s": {"electrons_per_atom": 1.2, "centre_eV": -5.91, "lower_mark_eV": -6.8, "upper_mark_eV": -3.7}, "In 5p": {"electrons_per_atom": 2.9, "centre_eV": -1.93, "lower_mark_eV": -3.6, "upper_mark_eV": -0.8}, "Ga 4s": {"electrons_per_atom": 1.3, "centre_eV": -6.34, "lower_mark_eV": -7.1, "upper_mark_eV": -4.2}, "Ga 4p": {"electrons_per_atom": 2.9, "centre_eV": -1.88, "lower_mark_eV": -3.4, "upper_mark_eV": -0.8}}, "states_at_the_fermi_level_per_eV_per_atom": 0.62, "mean_states_per_eV_per_atom_in_ranges_from_the_fermi_level": {"−1.5 to 0 eV": 1.01, "−0.3 to 0 eV": 0.94, "0 to 0.3 eV": 0.7, "0 to 1.5 eV": 1.1}, "shares_at_the_fermi_level_percent": {"Sc 3d": 83, "In 5p": 5, "Ga 4p": 2, "the rest": 10}, "states_at_the_fermi_level_per_eV_per_atom_of_its_element": {"Sc 3d": 0.69, "In 5s": 0.003, "In 5p": 0.16, "Ga 4s": 0.003, "Ga 4p": 0.16}}, "structure": {"cell": {"a": 4.493, "c": 17.961}, "sites": [["Sc", "1a", 0, 0, 0], ["Sc", "1b", 0, 0, 0.5], ["Sc", "2g", 0, 0, 0.2532], ["Sc", "4i", 0, 0.5, 0.1267], ["Sc", "4i", 0, 0.5, 0.3804], ["In", "1c", 0.5, 0.5, 0], ["In", "2h", 0.5, 0.5, 0.253], ["Ga", "1d", 0.5, 0.5, 0.5]], "relaxed_in": "r²SCAN", "starting_structure": "a calculated one from the Alexandria database"}, "ground_state": {"method": "r²SCAN", "program": "our DFT code", "energy_above_hull_meV_per_atom": 29, "magnetic_order": "ferromagnetic"}, "notes_on_the_results": {"notes": ["Within 1.5 eV of the Fermi level the density of states, per eV and atom and averaged over about 0.1 eV, is highest (1.92) at +0.90 eV. It stays above half of that from +0.53 to +1.23 eV. Within 1.5 eV of the Fermi level it is lowest (0.60) at the lower end of that range."]}, "run_times": {"this_property": ["Our DFT code, r²SCAN single point with density of states (16 atoms, 192 k-points, 900-point k-mesh for the density of states, spin-polarised): 86 s on 16 vCPUs (AMD EPYC)."]}}